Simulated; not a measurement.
{"formula": "Sc2InSe4", "space_group": "Cmcm", "property": "relaxed structure and formation energy", "method": {"name": "r²SCAN", "program": "dft", "known_error": "On compounds other than oxides and halides in our tests, it missed measured formation enthalpies by 0.06 eV per atom and volumes by 1.6% on average. Its competing phases and elements may have used one too. Put on one zero, their energies agreed within 0.13 meV per atom in nine of ten, but about one magnetic run in fifty ended in another state."}, "notes": ["A learned potential took the relaxation's first steps, and DFT finished it. No distortion of lower symmetry was looked for, except any that an order of spins or orbitals brings, so the crystal may be unstable against one.", "The hull is built from a list of measured and predicted phases of these elements, in the same method. Most of those were relaxed by a learned potential and then loosely by DFT, which in a few left the potential's cell as it was.", "In our tests the cohesive energies of 22 transition metals missed by 0.4 eV per atom on average, and a compound carries its elements' errors in proportion.", "The states at the Fermi level are averaged over about 0.1 eV.", "A label such as Se1 counts that element's sites, in the structure's order.", "Our list of phases has no other structure of this formula, so none was compared."], "structure": {"cell": {"a": 3.829, "b": 12.826, "c": 13.564}, "sites": [["Sc", "8f", 0, 0.3645, 0.0648], ["In", "4c", 0, 0.1046, 0.25], ["Se", "4a", 0, 0, 0], ["Se", "4c", 0, 0.4477, 0.25], ["Se", "8f", 0, 0.272, 0.6141]], "relaxed_in": "r²SCAN", "before_relaxation": {"source": "a calculated one from the Alexandria database", "space_group": "Cmcm", "cell": {"a": 3.845, "b": 12.887, "c": 13.657}, "sites": [["Sc", "8f", 0, 0.3644, 0.0643], ["In", "4c", 0, 0.1033, 0.25], ["Se", "4a", 0, 0, 0], ["Se", "4c", 0, 0.445, 0.25], ["Se", "8f", 0, 0.2719, 0.6139]]}}, "values": {"formation_energy_eV_per_atom": -1.491, "energy_above_hull_meV_per_atom": 111, "cohesive_energy_eV_per_atom": 4.43, "band_gap_eV": 0.0, "states_at_fermi_level_per_eV_per_atom": 0.29, "unenhanced_sommerfeld_coefficient_mJ_per_K2_per_mol_of_atoms": 0.68, "density_g_per_cm3": 5.19, "volume_Å3_per_atom": 23.79, "magnetic_order": "none", "dimensions_of_bonding": 3, "is_polar": false, "nearest_neighbours_Å": {"Sc–Se": 2.68, "In–Se": 2.78}, "neighbours": {"Sc": "6 Se (2 at 2.68, 1 at 2.70 and 3 at 2.73 Å) [ScSe₆ octahedron, angles 86 to 93°]", "In": "6 Se (2 at 2.78 and 4 at 3.09 Å) [2 more Se at 3.65 Å]", "Se1": "4 Sc at 2.73 Å", "Se2": "2 Sc at 2.73 Å and 2 In at 2.78 Å", "Se3": "3 Sc (2 at 2.68 and 1 at 2.70 Å) and 2 In at 3.09 Å"}, "shortest_distances_of_other_pairs_Å": {"Sc–Sc": 3.83, "In–In": 3.83}, "lowest_mixture_of_other_formulas": [{"formula": "Sc2Se3", "space_group": "Fddd", "share_of_atoms": 0.714, "formation_energy_eV_per_atom": -1.97, "structure_is_from": "the Materials Project"}, {"formula": "InSe", "space_group": "P6_3/mmc", "share_of_atoms": 0.286, "formation_energy_eV_per_atom": -0.682, "structure_is_from": "the Materials Project"}], "energy_above_that_mixture_meV_per_atom": 111}, "notes_on_the_results": {"notes": ["Through its 6 Se, Sc shares edges with 5 Sc and 1 In, and corners with 3 Sc (Sc–Se–Sc 134 to 180°) and 6 In. Through its 6 Se, In shares faces with 2 In, edges with 2 Sc, and corners with 12 Sc.", "The formation energy is relative to hcp Sc (ferromagnetic in r²SCAN, unlike the real metal; the moments lower that metal by about 40 meV per Sc atom), tetragonal In and trigonal Se.", "No lower state came from starting with parallel or opposed spins.", "Its electrons could fill whole bands, but these overlap the next by at least 1.01 eV."]}, "run_times": {"relaxation_and_ground_state": ["The learned potential PET-MAD, first guess at the structure, which DFT may not use (14 atoms): 14 s on 4 vCPUs (Intel Xeon).", "r²SCAN single point, 6 runs (14 atoms): from 12 s (96 k-points, light settings) to 63 s (96 k-points, spin-polarised, light settings) on 4 vCPUs (AMD EPYC), summing to 3.2 min.", "r²SCAN single point, 5 runs: from 16 s (14 atoms, 324 k-points) to 32 s (28 atoms, 48 k-points, spin-polarised, light settings) on 16 vCPUs (AMD EPYC), summing to 2.0 min.", "r²SCAN relaxation (14 atoms, 180 k-points, 5 steps): 17 s on 16 vCPUs (AMD EPYC).", "r²SCAN single point with band energies (14 atoms, 180 k-points, bands at 124 k-points): 17 s on 16 vCPUs (AMD EPYC).", "Together these used 55 vCPU-minutes."]}}